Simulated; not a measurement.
{"formula": "Ba5P8", "space_group": "C2/m", "property": "lattice thermal conductivity", "of": {"temperature_K": 600}, "method": {"name": "the phonons' Boltzmann equation with three-phonon, four-phonon and isotope scattering, and wave-like tunnelling between branches, on forces from r²SCAN+rVV10", "program": "The DFT code, phono3py 4.13 and FourPhonon 1.3, with our own scripts for the force constants", "known_error": "In our tests near 300 K, some in PBEsol, crystals that were too anharmonic for this method or had imaginary modes came out at 0.3 to 4 times the measured value."}, "notes": ["An element's sites are numbered in the order in which the structure lists them.", "Wavevectors q are in the reciprocal axes of the conventional cell."], "caution": "Some of these results are doubtful; see the notes after them.", "values": {"conductivity_W_per_m_K": null}, "structure": {"cell": {"a": 7.588, "b": 12.985, "c": 8.203, "beta": 108.06}, "sites": [["Ba", "2a", 0, 0, 0], ["Ba", "4g", 0, 0.3225, 0], ["Ba", "4h", 0, 0.1645, 0.5], ["P", "4i", 0.3016, 0, 0.7364], ["P", "4i", 0.4481, 0, 0.3416], ["P", "8j", 0.216, 0.359, 0.7292]], "relaxed_in": "r²SCAN+rVV10", "starting_structure": "a guess, made by putting other elements into another crystal's structure, and relaxing or resizing it with learned potentials"}, "ground_state": {"method": "r²SCAN+rVV10", "program": "dft", "energy_above_hull_meV_per_atom": 89, "magnetic_order": "none"}, "notes_on_the_results": {"notes": ["The conductivity isn't settled, since at 600 K the calculated widths of its phonons are on average 9.4% of their frequencies, and we trust this perturbation theory only up to 8%. The fitted force constants give no imaginary phonon.", "The solution itself came to 0.47 W/(m K), as a mean over directions. That and the figures below may be far off, and count as no values. In our tests, crystals that were too anharmonic mostly came out at 0.4 to 0.9 times their measured conductivities, but CuI at 4 times. The force constants were fitted to the forces in 108 randomly displaced supercells, with Born charges found by perturbation theory with r²SCAN.", "By direction, the solution came to 0.46 W/(m K) along a, 0.44 along b and 0.51 along c.", "The heat capacity is 1.37 MJ/(m³ K). In displacements as large as classical thermal motion's, the cubic forces are 28% of the harmonic ones. The strongest bonds set that figure, which says little of a loosely held atom. Over all the modes, most of which carry little heat, the phonons' widths are on average 9.4% of their frequencies. Four-phonon collisions make 17% of the scattering of those that carry the heat.", "Half of the heat is carried by phonons below 49 cm⁻¹, and nine tenths below 107, in a spectrum that reaches 449 and whose widest gap runs from 372 to 413. Half is carried by free paths of over 2.4 nm, in modes that hold 2.2% of the heat capacity. Half is carried by phonons that are faster than 1.7 km/s, and half by those that live longer than 1.8 ps. These medians follow whichever modes still carry the heat, so more scattering can raise them.", "By frequency, in steps of 25 cm⁻¹ from zero, the shares of the heat are 19, 33, 20, 16, 4, 2, 1, 0, 0 and 1%, with 4% above 250. By branch, counted from the lowest at each wavevector, the first 6 carry 5, 28, 7, 18, 4 and 3%, and the other 33 together 36%.", "These are the 8 modes with the largest shares of the heat on this mesh of 630 wavevectors, each with its number of equivalent wavevectors, its frequency, speed and lifetime, and their joint share: branch 4 at q = (0, 1/5, 0), ×2, 22 cm⁻¹, 4.3 km/s, 10 ps, 3.8%; branch 4 at q = (1/9, 1/5, 0), ×4, 33 cm⁻¹, 4.3 km/s, 3.1 ps, 2.0%; branch 2 at q = (1/9, 0, 0), ×2, 14 cm⁻¹, 2.7 km/s, 14 ps, 1.9%; branch 4 at q = (0, 1/5, 1/7), ×4, 34 cm⁻¹, 4.0 km/s, 2.9 ps, 1.7%; branch 2 at q = (0, 0, 1/7), ×2, 14 cm⁻¹, 2.5 km/s, 11 ps, 1.6%; branch 2 at q = (1/9, 1/5, −1/7), ×4, 21 cm⁻¹, 2.4 km/s, 7.4 ps, 1.6%; branch 2 at q = (1/9, 0, −1/7), ×2, 15 cm⁻¹, 2.2 km/s, 14 ps, 1.5%; branch 2 at q = (0, 1/5, 1/7), ×4, 18 cm⁻¹, 2.2 km/s, 7.8 ps, 1.4%. The modes nearest Γ also stand for the longer waves that the mesh misses, so their shares, and those of the lowest frequencies, depend on the mesh. The four-phonon rates are sampled at random, so the lifetime and share of a mode that is scattered mostly that way can be far off.", "It would be 23% higher without four-phonon scattering, the same with one isotope of each element, and the same by relaxation times, which treat every collision as resisting the flow. Tunnelling between modes gives 38% of it, or 0.18 W/(m K), which is left out of the shares of the heat above. Our own correction for the longest sound waves, which phono3py's mesh samples poorly, gives 5% of the conductivity. In grains of 100 nm, whose walls scatter every phonon, it is 0.45 W/(m K), or 96% as much. That includes 0.18 W/(m K) of tunnelling, which was calculated again with the walls' scattering added to the modes' widths. Of the heat in those grains, tunnelling aside, half is carried below 51 cm⁻¹ and nine tenths below 124, and the lowest three branches carry 38%. With tunnelling, the conductivity within such a grain is 0.44 W/(m K) along a, 0.42 along b and 0.49 along c. Tunnelling isn't calculated again for the mean values without four-phonon scattering and with one isotope of each element, but is held at 0.18 W/(m K).", "By the fitted force constants, the lowest optical mode at Γ is 6 cm⁻¹, with 88% of its kinetic energy on Ba (73% on Ba1 and 11% on Ba2) and 12% on P; and the lowest mode of the waves that double the cell, at q = (0, 0, 1/2), is 10 cm⁻¹, with 100% of its kinetic energy on Ba (82% on Ba1 and 17% on Ba2). Under 40 cm⁻¹ the fit can be off by tens of cm⁻¹, and can hide a weak instability. A mode can be low because its atoms are heavy, so these shares needn't show which atom is held most loosely.", "At 600 K its phonons are strongly damped. Heat then also shifts their frequencies, which is left out, and can change the value by a third or more.", "Its harmonic spectrum, by frozen waves, leaves it unsettled whether any mode is imaginary. The lowest came out at 7i cm⁻¹ at Γ.", "The remaining notes are on the crystal's structure and ground state.", "At its size, the gap in r²SCAN+rVV10 is typically 20 to 40% too narrow, by our tests, and can be under half the real one."]}, "run_times": {"this_property": ["Drawing of randomly displaced supercells: 2 s on 4 vCPUs (AMD EPYC).", "r²SCAN+rVV10 single point, 112 runs: from 6 s (39 atoms, 6 k-points) to 65 s (65 atoms, 6 k-points) on 16 vCPUs, summing to 33 min.", "r²SCAN DFPT permittivity and Born charges with their ground state (13 atoms, 63 k-points, further k-points of its own for the field's response): 1.7 min on 16 vCPUs (Intel Xeon).", "phono3py and FourPhonon, phonon Boltzmann transport with three-phonon scattering and randomly sampled four-phonon processes, after a fit of force constants to given forces (13 atoms, 630 three-phonon q-points): 6.3 min on 16 vCPUs (Intel Xeon).", "Together these used 11 vCPU-hours."]}}